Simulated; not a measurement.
{"formula": "Hf6FeSn2", "space_group": "P-62m", "property": "magnetocrystalline anisotropy and orbital moments", "method": {"name": "r²SCAN with spin–orbit coupling, in the projected form, by second variation, summed by tetrahedra", "program": "dft", "known_error": "On 20 ferromagnetic metals in our tests, given their measured structures and orders, it had the measured easy direction for 16 and the anisotropy constant within a factor of two for 10, but another order can reverse its sign. r²SCAN has no unique form for spins that can tilt. On 60 random magnets with small cells, in the DFT code but with smearing, older PAW data and coarser k-meshes, the spin–orbit part in its multicollinear form, which we trust less, differed from the projected form's by a median of 21%, and had the other sign for 6. In the projected form, second variation came within 10% of self-consistent runs for 56 of the 58 of those that had both."}, "notes": ["With so heavy an element, second variation can be a third off a self-consistent result.", "The anisotropy is for 0 K, and includes the dipolar energy. We haven't tested the orbital moments against measurements.", "An element's sites are numbered as they come in the structure.", "The remaining notes are on the crystal's structure and ground state.", "r²SCAN can give a metal moments that are too large, or that the real one lacks, and can choose the wrong order."], "caution": "The crystal's structure or ground state is in some doubt; see the notes after the results.", "values": {"anisotropy_constant_MJ_per_m3": 0.59, "anisotropy_energy_meV_per_magnetic_atom": 0.69, "easy_axis": "c", "direction_is_clear_of_the_k_point_error": true, "spin_magnetisation_T": 0.06, "orbital_moments_μB": {"spins along c": {"Hf2": -0.014, "Fe": 0.036}, "spins along a": {"Hf2": -0.012, "Fe": 0.034}}}, "structure": {"cell": {"a": 7.934, "c": 3.411}, "sites": [["Hf", "3f", 0.3869, 0, 0], ["Hf", "3g", 0.757, 0, 0.5], ["Fe", "1a", 0, 0, 0], ["Sn", "2d", "1/3", "2/3", 0.5]], "relaxed_in": "r²SCAN", "starting_structure": "a calculated one from the Open Quantum Materials Database"}, "ground_state": {"method": "r²SCAN", "program": "dft", "energy_above_hull_meV_per_atom": 0, "magnetic_order": "ferromagnetic", "kind_of_order_is_decided_in_this_method": false}, "notes_on_the_results": {"notes": ["Spin–orbit coupling is added to the collinear state by second variation. In r²SCAN the spin moments within atomic spheres are Hf2 −0.08, Fe 1.40 μB.", "The easy axis is c. Spins at right angles to it, along a, cost 0.69 meV per magnetic atom more, so K = 0.59 MJ/m³, to within about 0.11 from the k-points and how they are summed.", "In meV per magnetic atom, the energy along a less that along c is made of +0.95 from spin–orbit coupling in second variation with smearing, −0.27 from removing the smearing and +0.00 from the dipolar fields between the atoms (without a sample's shape). Half the change in each element's spin–orbit energy is Hf +1.17, Fe +0.08, Sn +0.02. That splits what two elements cause together equally between them, and would add up to the first part if second order were exact. Here the shares add up to +1.28, which is far from it, so they are at best a rough guide to which element causes the anisotropy.", "Orbital moments are means over a site's atoms, projected on orthogonalised (Löwdin) atomic orbitals, in second variation, and positive where parallel to the atom's spin.", "The anisotropy field 2|K|/M would be 26.2 T and the hardness 15.23, but no field, magnetic hardness or energy product is given as a value where μ₀M is under 0.2 T.", "The dipolar part is summed over the spin density of the run without spin–orbit coupling. It leaves out each atom's field on itself, taking an atom to be all the points that lie nearest to it.", "In its projected form, r²SCAN sees the spin density only along the direction that is being tested, so a tilt of the spins away from that direction has no exchange field.", "The finest k-mesh has 7,425 points. The directions' energies are summed on it by tetrahedra, which have no smearing but converge more slowly with the k-mesh. The density, the spin and orbital moments and the elements' shares have a Gaussian smearing of 0.1 eV. The PAW data and the cutoff, of 561 eV, are the defaults of the DFT code.", "The remaining notes are on the crystal's structure and ground state.", "The magnetic order is undecided, since the lowest states are too close to rank with confidence."]}, "run_times": {"this_property": ["r²SCAN single point (9 atoms, 275 k-points, spin-polarised): 51 s on 4 vCPUs (Intel Xeon).", "NumPy and SciPy, dipolar sum over the spin density: 6 s on 4 vCPUs (Intel Xeon).", "r²SCAN single point with force-theorem magnetic anisotropy, continued from the converged state, 2 runs (9 atoms, 275 k-points, spin-polarised): 6.5 min (2,200-point k-mesh for the non-self-consistent bands) and 15 min (7,425-point k-mesh for the non-self-consistent bands) on 4 vCPUs (Intel Xeon).", "Together these used 89 vCPU-minutes."]}}